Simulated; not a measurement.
{"formula": "Y5Sc4", "space_group": "P6_3/mcm", "property": "plasma frequency and Fermi velocity", "method": {"name": "r²SCAN", "program": "The DFT code and BoltzTraP2 26.3.1", "known_error": "In our tests on 28 metals, its plasma frequencies missed the measured ones by 13% in the median and were mostly too high, most of all in the magnets Fe and FeSn, at 1.7 and 2.6 times the measured."}, "notes": ["BoltzTraP2 interpolated the bands from 1500 irreducible k-points. The sums over the Fermi surface are at 300 K, without spin–orbit coupling. The plasma frequency is Drude's, unscreened. All electrons are taken to have one mean free path λ, which isn't calculated. Correlations that make electrons heavier are left out."], "structure": {"cell": {"a": 9.457, "c": 6.771}, "sites": [["Y", "4d", "1/3", "2/3", 0], ["Y", "6g", 0.2963, 0, 0.25], ["Sc", "2b", 0, 0, 0], ["Sc", "6g", 0.6402, 0, 0.25]], "relaxed_in": "r²SCAN", "starting_structure": "a calculated one from the Alexandria database"}, "values": {"plasma_frequency_eV": 1.33, "rms_fermi_velocity_1e5_m_per_s": 1.5, "resistivity_times_mean_free_path_1e-16_ohm_m2": 45.0, "lowest_plasma_frequency_eV": 1.06, "highest_plasma_frequency_eV": 1.76, "resistivity_times_mean_free_path_along_best_axis_1e-16_ohm_m2": 27.1, "resistivity_times_mean_free_path_along_worst_axis_1e-16_ohm_m2": 67.0}, "ground_state": {"method": "r²SCAN", "program": "dft", "energy_above_hull_meV_per_atom": 79, "magnetic_order": "none"}, "notes_on_the_results": {"notes": ["The plasma frequency is 1.06 eV in the ab plane and 1.76 along c, with a root mean square of 1.33. On their own k-mesh, these sums have 0.88 states per eV and atom at the Fermi level.", "The resistivity times λ is 67.0 × 10⁻¹⁶ Ω m² in the ab plane and 27.1 along c, with a harmonic mean of 45.0."]}, "run_times": {"this_property": ["r²SCAN single point with band energies, 12 runs (18 atoms, 150 k-points): from 10 s (bands at 20 k-points) to 3.0 min (bands at 750 k-points) on 16 vCPUs (Intel Xeon), summing to 14 min.", "BoltzTraP2, band interpolation and Boltzmann transport, 6 runs (18 atoms, 18 bands): from 5 s (112 irreducible k-points) to 36 s (1,500 irreducible k-points) on 4 vCPUs (Intel Xeon), summing to 74 s.", "Together these used 3.9 vCPU-hours."]}}